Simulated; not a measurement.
{"title": "XeF₂ breaking its Xe–F bond, on bare tetragonal W₂N(001), of the β-Mo₂N type", "sort": "an etchant's dissociation", "process": "chemical etching, by neutral molecules or atoms in a vacuum, with no ions, light or solvent", "equation": "the surface + XeF₂(g) → F (on 1 W) + XeF (on 1 W by its Xe, 2.9 Å away, as an anion with a Bader charge of -0.5)", "notation": "A star marks an atom that is bound to the rest of the solid, a dot a dangling bond, and (g) one molecule or atom in the gas.", "surface": "bare tetragonal W₂N(001), of the β-Mo₂N type.", "molecules": ["XeF₂, xenon difluoride"], "series": [{"series": "A molecule breaks one of its bonds on a bare surface (the surface: bare tetragonal W₂N(001), of the β-Mo₂N type)", "what_changes": "the etchant", "here": "XeF₂"}, {"series": "A molecule breaks one of its bonds on a bare surface (the etchant: XeF₂)", "what_changes": "the surface and its site", "here": "bare tetragonal W₂N(001), of the β-Mo₂N type"}], "method": {"slab": "The slab was cut from the bulk crystal, with 4 atomic layers. The lowest 2 are held at the bulk's places. The best arrangements from annealing with the learned potential PET-MAD-S were at most 0.01 eV lower in DFT. For this record DFT relaxed all but the 48 held atoms of the slab's 96 (W₆₄N₃₂), in a periodic cell of 12.10 by 12.10 Å at 90° (1.46 nm²) that is 25 Å high.", "dft": "Plane-wave PAW DFT, with a cutoff of 570 eV (around which the plane waves fade out), a 3×3 mesh of k-points centred on Γ, Gaussian smearing of 0.2 eV and a dipole correction. Each gas is one molecule in a box, at the same cutoff. Structures were converged on r²SCAN+rVV10's own forces, to 0.03 eV/Å unless a doubt says otherwise, by our optimiser, in which a learned potential only chooses the next point. Each energy is then a single point with a search for lower electronic states, magnetic ones included. The values in rev-vdW-DF2 and RPBE are such single points on r²SCAN+rVV10's structures, and not those methods' own minima or saddles. RPBE has no dispersion term, so can put a state that dispersion binds, as it does a large adsorbed molecule, far too high.", "search": "Paths were searched with the potential PET-MAD (PET-MAD-S 1.6, learned from r²SCAN without spin), with D3(BJ) added. From 2 choices of reacting atoms it relaxed 80 poses with the bonds half made, tried to climb from 16 of them to saddles, and drove the bonds from 10 other starts, and found 10 paths, repeats included. One of the lowest paths was then tried in DFT. A lower path, or another reaction altogether, may exist. Any barrier between the gas and the path's start wasn't searched for in DFT. Beside those counts, a second search from 26 new starts, with another learned potential, offered DFT no further path. The lowest product was sought from poses of the whole gas, and then by 297 relaxations in another learned potential, with the fragments set down at random sites or as in like cases' products. DFT relaxed 3 of the forms that those searches gave. The times that are listed leave out those searches' runs on the potentials.", "zero_point_terms": "They are harmonic, from the vibrations of 7 atoms at and around the reacting bonds, with all the others held."}, "known_errors": ["This sort of step hasn't been checked against measurements. Where 17 saddles from the same search were set against experiments, mostly for small molecules on silicon and metals, r²SCAN+rVV10's energy from the gas was off by 0.38 eV on average (70% of their mean size), and too low in 16. In a related check of 14 measured bonds of H, O, Cl and I atoms to metals, r²SCAN+rVV10 overbound by a mean 12% (28% in the four with a halogen), where RPBE erred by 5%.", "In a random 44 steps with a whole barrier, a harder search from another seed moved that by a mean 0.04 eV (3%), and lowered no highest saddle by over 0.05 eV, but in two it found only a barrier 0.3 or 0.5 eV (5 or 48%) higher. Of eight with a partial or stray path, it lowered one by 1.05 eV (75% of those barriers' mean). Of 11 with no barrier, it gave a saddle in one. ", "Energies are electronic ones, extrapolated to no smearing, with no zero-point, thermal or entropy terms and no spin–orbit coupling. They hold for this slab and coverage, and the slab's size wasn't varied for this case."], "doubts": ["This ordered crystal is a model of the cubic phase, whose N atoms are disordered.", "Some of these results are doubtful; see the notes after them."], "reacting_bonds": {"mechanism_searched": "One Xe–F bond parts. The halves were drawn towards open atoms of the surface, but are free to end anywhere, or to part further.", "site_and_mechanism": "with only F drawn to W", "bonds_to_break": ["F98–Xe97"], "pairs_that_the_search_drew_together": ["W89–F98"]}, "outcome": "No barrier was found along this path. DFT followed it downhill to the reacted state. It starts 0.33 eV below the reactants apart, with the gas's nearest atom 3.4 Å from one of the surface's. At another site the product's fragments didn't hold, but parted further as DFT relaxed them, for a reaction energy of -8.41 eV in r²SCAN+rVV10.", "values": [{"quantity": "barrier from the path's start to its end", "definition": "No saddle was found, in r²SCAN+rVV10. The other methods didn't test that.", "eV": {"r²SCAN+rVV10": 0.0}}, {"quantity": "reaction energy", "definition": "The energy of the path's end less that of the reactants apart. It's negative where the step releases energy. The product is the minimum in which this path ends, and may not be the lowest.", "eV": {"r²SCAN+rVV10": -4.69, "rev-vdW-DF2": -4.17, "RPBE": -3.7}, "agreement": "The slab's 2 methods with dispersion agree on the sign, and span 0.52 eV, or 11% of r²SCAN+rVV10's value. RPBE, without dispersion, has the same sign as r²SCAN+rVV10.", "zero_point_term_to_add_eV": {"r²SCAN+rVV10": 0.01}}], "notes": ["A separate search over sites and conformers found no product of this equation alone that lies more than 0.05 eV below this path's.", "In rev-vdW-DF2 the atoms' moments differ much from r²SCAN+rVV10's in the surface before the step and the path's end.", "In RPBE the atoms' moments differ much from r²SCAN+rVV10's in the surface before the step and the path's end."], "states": {"about": "All of these are r²SCAN+rVV10's, unless a key names another method. An atom's number is its place in the cell, and a bonded neighbour is any atom within about 1.3 times the sum of the covalent radii, which at a saddle can be a mere contact. Energies count from the surface before the step, with any arriving gas far away. Atoms' moments are Hirshfeld's. Where a molecule has no bound empty level, its LUMO is a state of its box. A d band's centre is taken from 10 eV below the Fermi level to 5 eV above. The dipole is the whole cell's, and is positive where its positive end is on top.", "in_order": [{"state": "the surface before the step", "is": "a minimum", "bonded_neighbours_Å": {"W89": "N60 2.01, N85 2.15, N84 2.16"}, "bader_charges_e": {"W89": 1.0}, "moments_muB": {"cell": 0.0, "W89": 0.01}, "work_function_eV": 3.89, "d_band_centres_from_the_fermi_level_eV": {"W89": -0.7}, "cell's_moment_by_method_muB": {"r²SCAN+rVV10": 0.0, "rev-vdW-DF2": 0.0, "RPBE": 0.0}, "dipole_e_Å": 0.44}, {"state": "the arriving gas", "is": "a molecule of XeF₂", "lengths_Å": {"F98–Xe97": 1.99}, "bonded_neighbours_Å": {"Xe97": "F98 1.99, F99 1.99", "F98": "Xe97 1.99"}, "bader_charges_e": {"Xe97": 1.21, "F98": -0.6}, "homo_lumo_gap_eV": {"r²SCAN+rVV10": 4.71}}, {"state": "the path's start", "is": "no minimum, but the point from which DFT's free relaxation began, as the potential's search placed it", "energy_eV": -0.33, "lengths_Å": {"F98–Xe97": 2.12, "W89–F98": 3.45}}, {"state": "the path's end", "is": "a minimum", "energy_eV": -4.69, "lengths_Å": {"F98–Xe97": 3.86, "W89–F98": 1.89}, "bonded_neighbours_Å": {"W89": "F98 1.89, N60 2.14, N84 2.17, N85 2.17", "Xe97": "F99 2.28, W94 2.87", "F98": "W89 1.89"}, "bader_charges_e": {"W89": 1.44, "Xe97": 0.22, "F98": -0.68, "sum over the atoms from the gas": -1.18}, "moments_muB": {"cell": 0.12, "W89": 0.01, "Xe97": 0.0, "F98": 0.0}, "work_function_eV": 5.83, "dipole_e_Å": -1.12, "other_bonds_since_the_reactants": "W94–Xe97 formed"}]}, "structures": {"about": "Positions in Å of the reacting groups and the atoms that hold them, with the vacuum along +z. The minima and saddles are r²SCAN+rVV10's. The slab is periodic in its plane, so two bonded atoms may be printed a cell apart.", "the path's start": "N60 4.54 10.60 10.09; N84 3.02 9.08 12.36; N85 6.04 12.10 12.35; W89 4.53 10.60 12.11; W94 1.50 13.62 12.08; Xe97 3.38 11.86 17.37; F98 4.00 11.13 15.48; F99 2.77 12.56 19.23", "the path's end": "N60 4.54 10.59 10.04; N84 3.00 9.06 12.28; N85 6.07 12.12 12.28; W89 4.52 10.60 12.18; W94 1.52 13.59 12.14; Xe97 1.80 13.33 14.98; F98 4.46 10.67 14.07; F99 1.96 13.21 17.26"}, "notes_on_the_results": {"doubts": ["The program warned of the electronic state or energy of the path's start (uncompensated moments)."]}, "run_times": ["search for the step's paths with the learned potential PET-MAD and D3(BJ) (99 atoms): 1,057 s on 16 vCPUs (AMD EPYC).", "starts for a second search with the learned potential PET-MAD and D3(BJ) (99 atoms): 275 s on 8 vCPUs (AMD EPYC).", "searches for saddles and their ends with a learned potential, and not DFT (99 atoms): 18 s on one shared H100.", "r²SCAN+rVV10 relaxation, with the learned potential PET-MAD choosing the steps (96 atoms): 443 s on 16 vCPUs (Intel Xeon 6975P-C).", "a run of the DFT code that needed more memory (96 atoms): 6,044 s on 16 vCPUs (Intel Xeon).", "r²SCAN+rVV10 single point, with a search for lower electronic states, 6 runs (96 to 99 atoms): 2,796 to 4,512 s each on 32 vCPUs (Intel Xeon, Intel Xeon 6975P-C).", "r²SCAN+rVV10 relaxation of a molecule in the DFT code, with the learned potential PET-MAD choosing the steps (3 atoms): 23 s on 8 vCPUs (AMD EPYC).", "r²SCAN+rVV10 single point of a molecule in the DFT code, with a search for lower electronic states (3 atoms): 21 s on 8 vCPUs (AMD EPYC).", "r²SCAN+rVV10 search for saddles and their ends in the DFT code, with the learned potential PET-MAD choosing the steps (99 atoms): 9,094 s on 32 vCPUs (AMD EPYC).", "r²SCAN+rVV10 relaxation, with the learned potential PET-MAD choosing the steps, 3 runs (99 atoms): 2,612 to 6,364 s each on 32 vCPUs (Intel Xeon 6975P-C).", "rev-vdW-DF2 single point of a molecule in the DFT code, with a search for lower electronic states (3 atoms): 26 s on 8 vCPUs (Intel Xeon).", "RPBE single point of a molecule in the DFT code, with a search for lower electronic states (3 atoms): 15 s on 8 vCPUs (Intel Xeon).", "rev-vdW-DF2 single point, with a search for lower electronic states, 2 runs (96 to 99 atoms): 277 to 917 s each on 32 vCPUs (AMD EPYC, Intel Xeon).", "RPBE single point, with a search for lower electronic states, 2 runs (96 to 99 atoms): 331 to 1,275 s each on 32 vCPUs (AMD EPYC, Intel Xeon).", "r²SCAN+rVV10 force constants by finite differences in the DFT code (99 atoms): 3,138 s on 32 vCPUs (AMD EPYC).", "r²SCAN+rVV10 force constants by finite differences in the DFT code (3 atoms): 111 s on 8 vCPUs (Intel Xeon).", "r²SCAN+rVV10 force constants by finite differences in the DFT code (96 atoms): 1,673 s on 16 vCPUs (Intel Xeon)."]}